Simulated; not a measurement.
{"series": "TiI4* + Al* → TiI3* + AlI*, on the clean faces of conductors", "what_changes": "the face", "about": "These values are gathered from the members' own records, and the series may have further members that aren't given here. A pair of members is compared in the methods that have both. The methods disagree on it if two put it in opposite orders, each by more than any stated margin, and it's otherwise too close to tell if one is within that margin. Signs are counted likewise. A percentage is null where the mean size is within the margin. Agreement between methods doesn't show that they're right.", "quantities": [{"quantity": "the reaction's energy, in eV", "methods_and_checks": ["Plane-wave PAW DFT. rev-vdW-DF2 made the structures and vibrations, from starts that learned potentials proposed, and r²SCAN+rVV10, optB88-vdW and RPBE are single points on those structures. optB88-vdW is close kin to rev-vdW-DF2, so their agreement shows little, and RPBE has no dispersion, so it binds large fragments too weakly. A star marks what is adsorbed. Each fragment is alone in its cell on a clean face, where a film that grows is crowded and rough. Energies are electronic, with no zero-point energy unless they say so. Against 9 binding energies of H, O and small molecules on Ru, Rh and Ir, derived from measurements, the mean absolute error was 0.33 eV (29% of the mean size) in rev-vdW-DF2, 0.49 (43%) in r²SCAN+rVV10, 0.33 (29%) in optB88-vdW and 0.29 (25%) in RPBE. In rev-vdW-DF2, all of them were too strong. RPBE's error is mostly that of NH₃ and two alkanes, which it binds too weakly or not at all. In rev-vdW-DF2, 7 differences between them of over 0.2 eV (0.61 on average) were 25% off, and 100% had the right sign. So rev-vdW-DF2 missed our pass mark (0.2 eV and 25%, with differences under 50% off and 85% right in sign). Trends between faces are barely tested. No measured case had a halogen, a precursor or a large ligand, or was on Mo or a compound. In all 26 whole reactions that were checked against tabulated enthalpies (of metal halides, carbonyls and RuO₄), all four methods put the way from the gaseous precursor to the film too far uphill, by a mean 1.6 to 1.9 eV a molecule (47% to 57% of the mean size). Their spread doesn't show this error, and how it's shared among the steps is unknown."], "members": [{"member": "Al₃Ti(110)", "note": "TiI4* has a moment in r²SCAN+rVV10 that differs from rev-vdW-DF2's by over 2 μB, so that energy may include the slab's own magnetism.", "rev-vdW-DF2": -0.24, "r²SCAN+rVV10": -0.25, "optB88-vdW": -0.23, "RPBE": -0.42}, {"member": "γ-TiAl(110)", "note": "TiI4* is taken as it lands from the gas, with no full bond from its Ti to the slab. A form with one may be much lower, and may be the one in which it lands on another face. TiI4* has a moment, but r²SCAN+rVV10 would make the whole slab a magnet. So that method ran without spin, and its energy includes rev-vdW-DF2's change with spin, of -0.06 eV. TiI4* has a moment in RPBE that differs from rev-vdW-DF2's by over 2 μB, so that energy may include the slab's own magnetism. ", "rev-vdW-DF2": -2.21, "r²SCAN+rVV10": -2.5, "optB88-vdW": -2.07, "RPBE": -1.93}], "agreement": {"margin": 0.05, "all methods but RPBE": {"on_each_member's_sign": {"agree": 2, "disagree": 0}, "on_each_pair's_order": {"agree": 1, "disagree": 0}}, "all methods": {"on_each_member's_sign": {"agree": 2, "disagree": 0}, "on_each_pair's_order": {"agree": 1, "disagree": 0}}, "r²SCAN+rVV10 against rev-vdW-DF2": {"on_each_member's_sign": {"agree": 2, "disagree": 0}, "on_each_pair's_order": {"agree": 1, "disagree": 0}, "mean_difference": -0.15, "mean_absolute_difference_as_percent_of_the_mean_size": 12.2, "mean_absolute_difference_in_changes_between_members_as_percent_of_their_mean_size": 14.2}, "optB88-vdW against rev-vdW-DF2": {"on_each_member's_sign": {"agree": 2, "disagree": 0}, "on_each_pair's_order": {"agree": 1, "disagree": 0}, "mean_difference": 0.075, "mean_absolute_difference_as_percent_of_the_mean_size": 6.1, "mean_absolute_difference_in_changes_between_members_as_percent_of_their_mean_size": 6.6}, "RPBE against rev-vdW-DF2": {"on_each_member's_sign": {"agree": 2, "disagree": 0}, "on_each_pair's_order": {"agree": 1, "disagree": 0}, "mean_difference": 0.05, "mean_absolute_difference_as_percent_of_the_mean_size": 18.8, "mean_absolute_difference_in_changes_between_members_as_percent_of_their_mean_size": 23.4}}}, {"quantity": "the barrier, as the rise from the reactants to the highest of them, the top and the products, in eV", "methods_and_checks": ["Plane-wave PAW DFT. rev-vdW-DF2 made the structures and vibrations, from starts that learned potentials proposed, and r²SCAN+rVV10, optB88-vdW and RPBE are single points on those structures. optB88-vdW is close kin to rev-vdW-DF2, so their agreement shows little, and RPBE has no dispersion, so it binds large fragments too weakly. A star marks what is adsorbed. Each fragment is alone in its cell on a clean face, where a film that grows is crowded and rough. Energies are electronic, with no zero-point energy unless they say so. Against 15 barriers of small molecules on Ru, Rh, Ir and NiAl, derived from measurements (three are those of functionals that match molecular beams, one of them RPBE), the mean absolute error was 0.41 eV (46% of the mean size) in rev-vdW-DF2, 0.50 (55%) in r²SCAN+rVV10, 0.35 (39%) in optB88-vdW and 0.16 (18%) in RPBE. On average rev-vdW-DF2 put the 7 from the gas 0.56 eV (77%) too low, the 5 splittings on the surface 0.29 eV (31%) too low and the 3 recombinations 0.28 eV (22%) too high. In rev-vdW-DF2, 29 differences between them of over 0.2 eV (0.87 on average) were 58% off, and 86% had the right sign. So rev-vdW-DF2 missed our pass mark (0.2 eV and 25%, with differences under 50% off and 85% right in sign). RPBE met it. Trends between faces are barely tested. No measured case had a halogen, a precursor or a large ligand, or was on Mo or a silicide. In all 26 whole reactions that were checked against tabulated enthalpies (of metal halides, carbonyls and RuO₄), all four methods put the way from the gaseous precursor to the film too far uphill, by a mean 1.6 to 1.9 eV a molecule (47% to 57% of the mean size). Their spread doesn't show this error, and how it's shared among the steps is unknown."], "members": [{"member": "Al₃Ti(110)", "note": "TiI4* has a moment in r²SCAN+rVV10 that differs from rev-vdW-DF2's by over 2 μB, so that energy may include the slab's own magnetism. The top has a moment in r²SCAN+rVV10 that differs from rev-vdW-DF2's by over 2 μB, so that energy may include the slab's own magnetism.", "rev-vdW-DF2": 0.29, "r²SCAN+rVV10": 0.36, "optB88-vdW": 0.28, "RPBE": 0.29}, {"member": "γ-TiAl(110)", "note": "The reactants are still whole on both sides of this saddle, so it only changes how they're bound. TiI4* is taken as it lands from the gas, with no full bond from its Ti to the slab. A form with one may be much lower, and may be the one in which it lands on another face. TiI4* has a moment, but r²SCAN+rVV10 would make the whole slab a magnet. So that method ran without spin, and its energy includes rev-vdW-DF2's change with spin, of -0.06 eV. TiI4* has a moment in RPBE that differs from rev-vdW-DF2's by over 2 μB, so that energy may include the slab's own magnetism. The top has a moment, but r²SCAN+rVV10 would make the whole slab a magnet. So that method ran without spin, and its energy includes rev-vdW-DF2's change with spin, of -0.08 eV. The top has a moment in RPBE that differs from rev-vdW-DF2's by over 2 μB, so that energy may include the slab's own magnetism.", "rev-vdW-DF2": 0.08, "r²SCAN+rVV10": 0.06, "optB88-vdW": 0.11, "RPBE": 0.2}], "agreement": {"margin": 0.05, "all methods but RPBE": {"on_each_member's_sign": {"agree": 2, "disagree": 0}, "on_each_pair's_order": {"agree": 1, "disagree": 0}}, "all methods": {"on_each_member's_sign": {"agree": 2, "disagree": 0}, "on_each_pair's_order": {"agree": 1, "disagree": 0}}, "r²SCAN+rVV10 against rev-vdW-DF2": {"on_each_member's_sign": {"agree": 2, "disagree": 0}, "on_each_pair's_order": {"agree": 1, "disagree": 0}, "mean_difference": 0.025, "mean_absolute_difference_as_percent_of_the_mean_size": 24.3, "mean_absolute_difference_in_changes_between_members_as_percent_of_their_mean_size": 42.9}, "optB88-vdW against rev-vdW-DF2": {"on_each_member's_sign": {"agree": 2, "disagree": 0}, "on_each_pair's_order": {"agree": 1, "disagree": 0}, "mean_difference": 0.01, "mean_absolute_difference_as_percent_of_the_mean_size": 10.8, "mean_absolute_difference_in_changes_between_members_as_percent_of_their_mean_size": 19.0}, "RPBE against rev-vdW-DF2": {"on_each_member's_sign": {"agree": 2, "disagree": 0}, "on_each_pair's_order": {"agree": 1, "disagree": 0}, "mean_difference": 0.06, "mean_absolute_difference_as_percent_of_the_mean_size": 32.4, "mean_absolute_difference_in_changes_between_members_as_percent_of_their_mean_size": 57.1}}}]}